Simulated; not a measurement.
{"formula": "TlUGeO5", "space_group": "C2/c", "property": "band gap", "method": {"name": "HSE06, without phonons or spin–orbit coupling", "program": "dft", "known_error": "We have no test on such magnets, and in our tests on four magnetic dioxides of actinides HSE06 missed the measured gap by 0.3 eV on average."}, "notes": ["Spin–orbit coupling, which is left out, may narrow this gap.", "In our tests on 202 insulators with thallium, it took 0.15 eV off the gap in the median, and up to 1.0.", "Coordinates of k are in the reciprocal axes of the conventional cell.", "The remaining notes are on the crystal's structure and ground state.", "The ground state's moments on uranium are the spins alone, without the orbital moments that spin–orbit coupling brings. The real moments on uranium, and their order, may be quite different, or they may vanish.", "r²SCAN+U can choose the wrong magnetic order, or give one to a crystal that really has none."], "structure": {"cell": {"a": 7.443, "b": 9.814, "c": 8.027, "beta": 115.9}, "sites": [["Tl", "4e", 0, 0.3325, 0.25], ["U", "4a", 0, 0, 0], ["Ge", "4e", 0, 0.6887, 0.25], ["O", "4e", 0, 0.0605, 0.25], ["O", "8f", 0.0818, 0.2054, 0.6183], ["O", "8f", 0.1965, 0.419, 0.8933]], "relaxed_in": "r²SCAN+U (U = 1 eV on uranium)", "starting_structure": "a calculated one from the Alexandria database"}, "values": {"band_gap_eV": 3.52, "gap_type": "direct", "valence_top_at": "Γ", "conduction_bottom_at": "Γ", "least_direct_gap_eV": 3.52, "band_gap_with_spin_orbit_eV": null, "sizes_of_the_largest_moments_within_atomic_spheres_μB": {"U": 0.88}}, "ground_state": {"method": "r²SCAN+U", "program": "dft", "energy_above_hull_meV_per_atom": 24, "band_gap_eV": 2.43, "band_gap_with_spin_orbit_eV": 2.17, "magnetic_order": "antiferromagnetic"}, "notes_on_the_results": {"notes": ["The conduction bands are as low at the zone-boundary point k = (0.5, 0.5, 0), to within 0.01 eV.", "HSE06 with spin–orbit coupling isn't set up here for magnets. The change that the coupling makes in r²SCAN+U would leave a gap of 3.26 eV, but what it does to this partly filled shell there needn't hold in HSE06."]}, "run_times": {"this_property": ["HSE06 single point with band energies, 2 runs (16 atoms, 30 k-points, spin-polarised): 7.5 min (bands at 5 k-points) and 7.8 min (bands at 8 k-points) on 16 vCPUs (Intel Xeon).", "PBEsol+U single point, 2 runs (16 atoms, 12 k-points, spin-polarised): 16 to 23 s each on 4 vCPUs (Intel Xeon).", "PBEsol+U search for the lowest filling of the orbitals (16 atoms, 12 k-points, spin-polarised, light settings): 57 s on 4 vCPUs (Intel Xeon).", "Together these used 4.2 vCPU-hours."]}}